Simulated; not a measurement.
{"formula": "MgRhPt2B", "space_group": "P4/mmm", "property": "optical response and colour of a metal", "method": {"name": "r²SCAN", "program": "dft", "known_error": "In our tests on 21 metals, its reflectance near 633 nm missed the measured one by 4 percentage points in the median, but by 19 to 28 in copper, TiN and AuAl₂, and in an earlier test by 38 in VN."}, "notes": ["The spectrum is that of independent particles, without local fields or spin–orbit coupling. The free electrons' damping isn't calculated, but taken as 0.1 eV. The transitions between bands are smeared by 0.1 eV, and their lifetimes, which would smooth peaks and dips, are left out.", "A reflectance is a flat surface's at normal incidence, and the colour is that of its mirror reflection in daylight. They and ε are means over polarisations. The film is free-standing and has that mean ε, and the sunlight is AM1.5G. The sphere is far smaller than the wavelength, and a value for a range is a mean over photon energy."], "caution": "Some of these results are doubtful; see the notes after them.", "structure": {"cell": {"a": 4.152, "c": 4.094}, "sites": [["Mg", "1a", 0, 0, 0], ["Rh", "1c", 0.5, 0.5, 0], ["Pt", "2e", 0, 0.5, 0.5], ["B", "1d", 0.5, 0.5, 0.5]], "relaxed_in": "r²SCAN", "starting_structure": "a calculated one from the Alexandria database"}, "values": {"unscreened_plasma_energy_of_free_electrons_eV": null, "polarisation_of_plasmon_and_onset": "none, as they are those of the mean ε", "lowest_plasmon_eV": null, "interband_onset_eV": null, "reflectance_percent": {"450 nm": 61, "550 nm": 62, "633 nm": 59, "650 nm": 59}, "permittivity_at_633_nm": {"ε1": 1.6, "ε2": 30}, "interband_ε2": {"0.5 eV": 27, "0.75 eV": 29, "1 eV": 39, "1.25 eV": 40, "1.5 eV": 36, "2 eV": 29, "3 eV": 10, "5 eV": 5.7}, "colour_CIELAB": {"L*": 83, "a*": -4, "b*": 0, "C*": 4}, "sunlight_absorbed_by_an_opaque_piece_percent": 41, "daylight_through_a_10_nm_film_percent": 15, "width_of_hyperbolic_range_eV": 0.0, "absorption_of_a_small_sphere_in_water_um2_per_um3": {"400 to 700 nm": 15, "700 to 1350 nm": 3.1}, "mean_interband_ε2_from_800_to_2500_nm": 35}, "ground_state": {"method": "r²SCAN", "program": "dft", "energy_above_hull_meV_per_atom": 74, "magnetic_order": "none"}, "notes_on_the_results": {"notes": ["In this method it is a semimetal, whose few free carriers depend on how the Fermi level is smeared. Their plasma energy comes out about 1.3 eV (1.2 across c and 1.4 along c), which is too rough to count as a value, and the plasmon gets none either.", "Up to 8 eV, the mean ε₂ of the transitions between bands has a local peak of 41 at 1.2 eV. It is already over 1 at 0.3 eV, the lowest energy that is looked at, so no onset is given.", "The absorption of a small sphere of it in water has no strong, clear peak between 0.5 and 5 eV, but rises to 63 μm² per μm³ by 5 eV. The sphere's plasmon needs ε₁ near −3.5 and a small ε₂.", "From 3.84 eV to 4.13 eV, ε₁ is negative for one polarisation and positive for another, and that is the widest of several such stretches. But to count as hyperbolic it has to be larger in size than ε₂ in both, and no such range is 0.05 eV wide. Within that stretch it comes nearest at 4.00 eV, where ε is 0.52 + 7.4i across c and −1.5 + 8.5i along c."]}, "run_times": {"this_property": ["r²SCAN single point with independent-particle optics (5 atoms, 864 k-points, 73 bands, k·p interpolation between the k-points): 59 s on 4 vCPUs (AMD EPYC)."]}}